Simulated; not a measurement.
{"formula": "AgMgAlF6", "space_group": "P-31c", "property": "electric field gradients and quadrupole couplings", "method": {"name": "r²SCAN", "program": "dft", "known_error": "In our tests on 74 crystals, 83 quadrupole couplings of various elements lay typically 10% from the measured ones, and within 25% four times in five, though small ones can be far off."}, "notes": ["The gradients are for atoms at rest. Vzz is the tensor's principal value of largest size. A coupling is the size of eQVzz/h, for the isotope's tabulated quadrupole moment Q (Stone, IAEA, INDC(NDS)-0833, 2021).", "The remaining notes are on the crystal's structure and ground state.", "r²SCAN puts Cu's and Ag's filled d levels too high, so such a compound's gap is typically 1 to 2 eV too narrow, and can close."], "caution": "Some of these results are doubtful; see the notes after them.", "values": {"sites": {"Ag": {"Vzz_1e21_V_per_m2": -2.12, "asymmetry": 0.0}, "Mg": {"Vzz_1e21_V_per_m2": 0.83, "asymmetry": 0.0, "isotope": "25Mg", "quadrupole_coupling_size_MHz": 3.98, "highest_NQR_line_MHz": 1.19}, "Al": {"Vzz_1e21_V_per_m2": 0.3, "asymmetry": 0.0, "Vzz_axis": "along c", "isotope": "27Al", "quadrupole_coupling_size_MHz": 1.05, "highest_NQR_line_MHz": 0.316}, "F": {"Vzz_1e21_V_per_m2": 5.61, "asymmetry": 0.87}}}, "structure": {"cell": {"a": 5.102, "c": 10.316}, "sites": [["Ag", "2b", 0, 0, 0], ["Mg", "2c", "1/3", "2/3", 0.25], ["Al", "2d", "2/3", "1/3", 0.25], ["F", "12i", 0.0253, 0.3874, 0.6517]], "relaxed_in": "r²SCAN", "starting_structure": "a calculated one from the Alexandria database"}, "ground_state": {"method": "r²SCAN", "program": "dft", "energy_above_hull_meV_per_atom": 39, "magnetic_order": "none"}, "notes_on_the_results": {"notes": ["By Löwdin's projections, Al's p orbital along the axis of Vzz holds 0.36 electrons, and the two across it 0.38 each on average. These counts move charge from anions to cations, so they compare only between sites with like neighbours, and to about 0.03 electron. In our tests an imbalance of under 0.2 electron followed the gradient poorly.", "Where the asymmetry is near 1, Vzz's sign and axis say little."]}, "run_times": {"this_property": ["r²SCAN single point with electric field gradients (18 atoms, 256 k-points): 15 s on 4 vCPUs (AMD EPYC).", "r²SCAN single point (18 atoms, 256 k-points): 20 s on 4 vCPUs (AMD EPYC).", "Together these used 2.3 vCPU-minutes."]}}